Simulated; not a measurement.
{"formula": "KSmHP3O10", "space_group": "P-1", "property": "elastic stiffness", "method": {"name": "r²SCAN, from the stresses under strains of about 1% with the atoms relaxed, at 0 K", "program": "our DFT code", "known_error": "In our tests of r²SCAN on semiconductors and insulators without moments, the bulk modulus was typically 6% from the measured one (167 crystals), and the shear modulus 4%, mostly too high (57)."}, "notes": ["The constants are the independent ones, in Voigt's notation, with x along a and y in the plane of a and b.", "The first three moduli are a polycrystal's, as Hill's means of Reuss's and Voigt's bounds, and they give the sound speeds and the Debye temperature. The hydrostatic bulk modulus is a single crystal's, in the limit of zero pressure. The minimum conductivity is Cahill's estimate of what vibrations alone would carry in the same solid fully disordered, at high temperature, and isn't the crystal's.", "An elastically stable crystal can still have unstable vibrations.", "With 4f held in the core, any softening from those electrons' order or their response to a strain is left out. In our tests on 19 such crystals of trivalent lanthanides, eight of them elements, the bulk modulus was typically 4% from the measured one.", "The remaining notes are on the crystal's structure and ground state.", "Sm is calculated as trivalent, with its 4f electrons held in the core, so their moment and levels are left out. Its PAW file is pslibrary's, regenerated with an added f projector that was set by agreement with VASP.", "Sm's empty 4f level may really lie below the conduction band, and narrow the gap.", "The gap in r²SCAN is usually too narrow, unless a real 4f level lies inside it."], "structure": {"cell": {"a": 6.961, "b": 7.729, "c": 8.563, "alpha": 73.49, "beta": 73.52, "gamma": 82.51}, "sites": [["K", "2i", 0.2076, 0.2181, 0.038], ["Sm", "2i", 0.2253, 0.1292, 0.5117], ["H", "2i", 0.3137, 0.6974, 0.0792], ["P", "2i", 0.1467, 0.5385, 0.639], ["P", "2i", 0.3286, 0.7291, 0.8152], ["P", "2i", 0.3296, 0.8082, 0.3412], ["O", "2i", 0.0421, 0.3455, 0.3358], ["O", "2i", 0.1348, 0.9277, 0.3699], ["O", "2i", 0.1345, 0.3387, 0.6759], ["O", "2i", 0.1938, 0.891, 0.7622], ["O", "2i", 0.2571, 0.6415, 0.009], ["O", "2i", 0.278, 0.6024, 0.4489], ["O", "2i", 0.2831, 0.564, 0.7514], ["O", "2i", 0.4173, 0.8003, 0.1626], ["O", "2i", 0.4498, 0.2475, 0.2427], ["O", "2i", 0.4644, 0.869, 0.426]], "relaxed_in": "r²SCAN", "starting_structure": "a calculated one from the Materials Project"}, "values": {"bulk_modulus_GPa": 41.8, "shear_modulus_GPa": 26.4, "young_modulus_GPa": 65.4, "poisson_ratio": 0.24, "elastically_stable": true, "elastic_constants_GPa": {"C11": 118, "C12": 26.3, "C13": 25.4, "C22": 65.3, "C23": 23.2, "C33": 76.6, "C44": 22.9, "C55": 26.0, "C66": 31.0, "C14": 5.1, "C15": -4.4, "C16": -5.1, "C24": 11.2, "C25": 3.4, "C26": 0.2, "C34": 12.2, "C35": 2.9, "C36": 5.8, "C45": 5.9, "C46": 5.7, "C56": 5.6}, "density_g_per_cm3": 3.48, "hydrostatic_bulk_modulus_GPa": 38.0, "bulk_modulus_bounds_GPa": [38.0, 45.6], "shear_modulus_bounds_GPa": [24.5, 28.3], "universal_anisotropy_index": 0.99, "bulk_over_shear_modulus": 1.58, "young_moduli_along_x_y_z_GPa": [102, 52.3, 62.2], "linear_compressibilities_along_x_y_z_per_TPa": [4.22, 12.2, 9.86], "longitudinal_sound_speed_km_per_s": 4.7, "transverse_sound_speed_km_per_s": 2.75, "mean_sound_speed_km_per_s": 3.05, "debye_temperature_K": 385, "minimum_lattice_thermal_conductivity_W_per_m_K": 1.0}, "ground_state": {"method": "r²SCAN", "program": "our DFT code", "energy_above_hull_meV_per_atom": 0, "magnetic_order_without_4f_moments": "none"}, "run_times": {"this_property": ["Our DFT code, r²SCAN relaxation in a fixed cell for the elastic constants, 13 runs (32 atoms, 45 k-points): from 22 s (4 steps) to 54 s (8 steps) on 16 vCPUs (AMD EPYC), summing to 8.0 min."]}}